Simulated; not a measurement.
{"formula": "Cd2ZrF8·6H2O", "space_group": "C2/c", "property": "spin–orbit splittings at the band edges", "method": {"name": "r²SCAN with spin–orbit coupling", "program": "dft", "known_error": "In our tests on 11 semiconductors with no atom heavier than tellurium, r²SCAN's split-off energies were typically 5% under the measured ones (in Carrier and Wei, arXiv:cond-mat/0403409), while its gaps are usually too narrow, and its spin splittings have had only one test against measurement (Sakano et al., arXiv:1205.3005)."}, "notes": ["The bands, and so the gap, were made self-consistent with spin–orbit coupling, with no atom moved.", "The crystal has an inversion, which with time reversal keeps every level twofold, so no band's spins are split.", "Coordinates of k are in the reciprocal axes of the conventional cell.", "The remaining notes are on the crystal's structure and ground state.", "The gap in r²SCAN+rVV10 is typically 20 to 30% too narrow, by our tests."], "structure": {"cell": {"a": 11.388, "b": 8.15, "c": 12.602, "beta": 111.48}, "sites": [["Cd", "8f", 0.1767, 0.1189, 0.213], ["Zr", "4e", 0, 0.7644, 0.25], ["O", "8f", 0.0316, 0.3094, 0.1004], ["O", "8f", 0.1886, 0.2278, 0.3759], ["O", "8f", 0.2019, 0.0232, 0.0545], ["H", "8f", 0.0468, 0.3178, 0.0285], ["H", "8f", 0.0556, 0.4157, 0.1398], ["H", "8f", 0.1098, 0.2459, 0.3894], ["H", "8f", 0.1325, 0.0307, 0.98], ["H", "8f", 0.2253, 0.4169, 0.9507], ["H", "8f", 0.2366, 0.33, 0.4015], ["F", "8f", 0.0092, 0.0311, 0.8567], ["F", "8f", 0.0905, 0.3191, 0.9182], ["F", "8f", 0.1096, 0.4318, 0.7275], ["F", "8f", 0.1876, 0.1479, 0.7868]], "relaxed_in": "r²SCAN+rVV10", "starting_structure": "a calculated one from the Materials Project"}, "values": {"r²SCAN_gap_without_the_coupling_eV": 5.35, "r²SCAN_gap_with_the_coupling_eV": 5.35, "valence_top_at": "near k = (1, 0.17, 0)", "conduction_bottom_at": "Γ", "valence_spin_splitting_meV": 0, "valence_spin_splitting_coefficient_α_eV_Å": 0, "conduction_spin_splitting_meV": 0, "conduction_spin_splitting_coefficient_α_eV_Å": 0}, "ground_state": {"method": "r²SCAN+rVV10", "program": "dft", "energy_above_hull_meV_per_atom": 0, "magnetic_order": "none"}, "notes_on_the_results": {"notes": ["Without the coupling, neither edge is a threefold level that lies clear of the other bands, so no split-off energy is given."]}, "run_times": {"this_property": ["r²SCAN single point, 2 runs (58 atoms): 10 s (24 k-points) and 14 s (72 k-points) on 16 vCPUs (AMD EPYC).", "r²SCAN single point with band energies, 2 runs (58 atoms, 24 k-points): 14 s (bands at 14 k-points) and 21 s (bands at 50 k-points) on 16 vCPUs (AMD EPYC).", "r²SCAN+SOC single point with band energies (58 atoms, 24 k-points, with a search for the band edges over many further k-points): 42 s on 16 vCPUs (AMD EPYC).", "Together these used 27 vCPU-minutes."]}}